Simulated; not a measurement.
{"formula": "Ni2VGa", "space_group": "Fm-3m", "property": "relaxed structure and ground state", "method": {"name": "PBE+D3", "program": "dft", "in_general": "The crystal is relaxed with density functional theory in a plane-wave PAW code, using PBE+D3, with spin. That is PBE, a GGA functional, with the D3(BJ) correction for dispersion forces. DFT starts from a learned potential's guess (PET-MAD or PET-OMat) where that lies near the starting structure, and from the starting structure too where the guess goes far. A few collinear magnetic orders are tried wherever a moment survives, and the relaxation keeps the starting symmetry unless such an order lowers it. All this is at 0 K, for perfectly ordered crystals, without zero-point energy, spin–orbit coupling or a Hubbard U."}, "values": {"volume_Å3_per_atom": 11.78, "density_g_per_cm3": 8.39, "formation_energy_eV_per_atom": -0.314, "band_gap_eV": 0.0, "magnetic_order": "none"}, "structure": {"cell": {"a": 5.733}, "sites": [["Ni", "8c", 0.25, 0.25, 0.25], ["V", "4a", 0, 0, 0], ["Ga", "4b", 0.5, 0.5, 0.5]], "relaxed_in": "PBE+D3", "starting_structure": "a measured one from the Crystallography Open Database", "before_relaxation": {"space_group": "Fm-3m", "cell": {"a": 5.806}, "sites": [["Ni", "8c", 0.25, 0.25, 0.25], ["V", "4a", 0, 0, 0], ["Ga", "4b", 0.5, 0.5, 0.5]]}}, "measured": ["Measured at an unlisted temperature: a = 5.806 Å (Dopovidi Akademii Nauk Ukrains'koi RSR, page 1329, 1962; COD 1522462). The relaxed volume is 3.7% smaller."], "notes_on_the_results": {"notes": ["Relaxed Ni₂VGa: space group Fm-3m, 4 atoms in the primitive cell, 11.78 Å³ per atom, 8.39 g/cm³", "Neighbours: Ni has 4 V at 2.48 Å, 4 Ga at 2.48 Å and 6 Ni at 2.87 Å. V has 8 Ni at 2.48 Å and 6 Ga at 2.87 Å. Ga has 8 Ni at 2.48 Å and 6 V at 2.87 Å.", "Formation energy: −0.314 eV per atom, from ferromagnetic fcc Ni (space group Fm-3m), bcc V (space group Im-3m) and α-Ga (space group Cmce).", "Magnetism: no moments. No lower state came from starting with parallel or opposed spins.", "Band gap (PBE+D3): none, so it is a metal. The density of states at the Fermi level, averaged over about 0.1 eV, is 0.83 per eV per atom."]}, "run_times": {"this_calculation": ["PBE+D3 single point, 13 runs: from 5 s (4 atoms, 6×6×6 k-mesh, spin-polarised) to 17 s (8 atoms, 432 k-points, spin-polarised, light settings) on 4 vCPUs (Intel Xeon), summing to 1.8 min.", "PBE+D3 relaxation, 2 runs (4 atoms): 9 s (9×9×9 k-mesh, 5 steps) and 11 s (16×16×16 k-mesh, 4 steps) on 4 vCPUs (Intel Xeon).", "PBE+D3 single point with band energies (4 atoms, 1,024 k-points, bands at 145 k-points): 13 s on 4 vCPUs (Intel Xeon).", "s-dftd3, D3 dispersion energies at several volumes (4 atoms): 1 s on 4 vCPUs (Intel Xeon).", "Together these used 9.4 vCPU-minutes."]}}